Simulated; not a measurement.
{"formula": "Ta", "space_group": "P4_2/mnm", "property": "orbital make-up of the electronic states", "method": {"name": "r²SCAN, with Löwdin's projections of the states", "program": "our DFT code", "known_error": "In our tests on 61 crystals, our DFT code and VASP agreed within 0.05 eV on a centre and 1 point on a share nine times in ten, but another choice of orbitals often changes a share by 10 to 60% of itself, and typically moves a centre by 0.1 eV, or by 0.3 for an early metal's d and 0.7 for a metal's p."}, "notes": ["Our DFT code projects the states on free atoms' orbitals, made orthogonal by Löwdin's method, and our own script averages over energy, so counts and shares are approximate.", "A shell's centre is the mean energy of the middle 80% of its filled states, over all its element's atoms, and its marks are the means around their 10% and 90% points. Its count includes its share of the bonds, so a formally empty shell has one too.", "Energies are from the Fermi level, and states are counted down to −17 eV. A shell may have gaps between its marks, so its centre is a mean and needn't be a level. Weight in a distant band can pull a mark far out, and the centre too.", "Densities of states are of both spins, and are converged to about 5%, except beside narrow peaks and in dips. Those at the Fermi level are averaged over about 0.1 eV, so beside a steep edge they take in its tail.", "The rest of the states lies in shells that aren't named, such as most elements' outer s, or in no orbital, as between the atoms. Most metals' empty p shells aren't projected on, so their neighbours' counts and shares take in part of that weight.", "These states are calculated without spin–orbit coupling, which would split Ta 5d."], "values": {"filled_shells": {"Ta 5d": {"electrons_per_atom": 4.0, "centre_eV": -1.82, "lower_mark_eV": -3.9, "upper_mark_eV": -0.5}}, "states_at_the_fermi_level_per_eV_per_atom": 0.7, "mean_states_per_eV_per_atom_in_ranges_from_the_fermi_level": {"−1.5 to 0 eV": 1.43, "−0.3 to 0 eV": 0.78, "0 to 0.3 eV": 0.7, "0 to 1.5 eV": 0.68}, "shares_at_the_fermi_level_percent": {"Ta 5d": 86, "the rest": 14}, "states_at_the_fermi_level_per_eV_per_atom_of_its_element": {"Ta 5d": 0.6}}, "structure": {"cell": {"a": 10.214, "c": 5.301}, "sites": [["Ta", "2a", 0, 0, 0], ["Ta", "4f", 0.3949, 0.3949, 0], ["Ta", "8i", 0.0675, 0.7392, 0], ["Ta", "8i", 0.1282, 0.4654, 0], ["Ta", "8j", 0.181, 0.181, 0.2508]], "relaxed_in": "r²SCAN", "starting_structure": "a calculated one from the Materials Project"}, "ground_state": {"method": "r²SCAN", "program": "our DFT code", "energy_above_hull_meV_per_atom": 0, "magnetic_order": "none"}, "notes_on_the_results": {"notes": ["Within 1.5 eV of the Fermi level the density of states, per eV and atom and averaged over about 0.1 eV, is highest (2.16) at −1.35 eV. It stays above half of that from −2.03 to −0.38 eV. Within 1.5 eV of the Fermi level it is lowest (0.47) at +1.40 eV."]}, "run_times": {"this_property": ["Our DFT code, r²SCAN single point with density of states (30 atoms, 112 k-points, 637-point k-mesh for the density of states): 79 s on 16 vCPUs (AMD EPYC)."]}}